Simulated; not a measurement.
{"formula": "CdSiAs2", "space_group": "I-42d", "property": "lattice thermal conductivity", "of": {"temperature_K": 300}, "method": {"name": "the phonons' Boltzmann equation with three-phonon, four-phonon and isotope scattering, and wave-like tunnelling between branches, on forces from r²SCAN", "program": "The DFT code, phono3py 4.13 and FourPhonon 1.3, with our own scripts for the force constants", "known_error": "In our test of r²SCAN near 300 K on 44 crystals that are bonded in three dimensions, it lay typically 13% above single crystals' measured values and 50% above polycrystals', and one in ten was off by a factor of 2."}, "notes": ["The crystal is taken as perfectly ordered, and any mixing of its elements on one kind of site, as in a solid solution, would usually lower the conductivity, and greatly if their masses differ widely.", "The conductivity is a mean over directions, for the perfect lattice as it is at 0 K, whether or not that survives to this temperature.", "The force constants were fitted to the forces in 140 randomly displaced supercells, with Born charges found by perturbation theory with r²SCAN.", "The strongest bonds set the cubic forces' share, which says little of a loosely held atom.", "The carriers' medians are weighted by the heat that each mode carries, and that of the free path needn't be the product of the other two. These medians follow whichever modes still carry the heat, so more scattering can raise them.", "Branches are counted from the lowest at each wavevector.", "The phonons' mesh has 1,210 wavevectors, and a listed mode's share of the heat is that of all its equivalent wavevectors together. The modes nearest Γ also stand for the longer waves that the mesh misses, so their shares, and those of the lowest frequencies, depend on the mesh.", "Tunnelling between branches is in the conductivity, and is left out of the shares of the heat and of the medians. Tunnelling isn't calculated again for any figure in grains, with one isotope or without four-phonon scattering.", "The grains' walls are taken to scatter every phonon.", "Wavevectors q are in the reciprocal axes of the conventional cell."], "structure": {"cell": {"a": 5.918, "c": 10.934}, "sites": [["Cd", "4a", 0, 0, 0], ["Si", "4b", 0, 0, 0.5], ["As", "8d", 0.2905, 0.25, 0.125]], "relaxed_in": "r²SCAN", "starting_structure": "a calculated one from the Materials Project"}, "values": {"conductivity_W_per_m_K": 7.7, "conductivity_by_axis_W_per_m_K": {"a": 8.0, "b": 8.0, "c": 7.1}, "isotopically_pure_conductivity_W_per_m_K": 7.8, "conductivity_in_100_nm_grains_W_per_m_K": 3.0, "lattice_thermal_diffusivity_mm2_per_s": 4.9, "isochoric_heat_capacity_MJ_per_m3_K": 1.58, "heat_carriers": {"median_free_path_nm": 250, "median_speed_km_per_s": 2.3, "median_lifetime_ps": 89, "percent_of_heat_capacity_that_carries_half_the_heat": 0.34}, "frequency_below_which_heat_is_carried_cm-1": {"50%": 31, "90%": 81}, "percent_of_heat_by_frequency_cm-1": {"0 to 20": 21, "20 to 40": 47, "40 to 60": 13, "60 to 80": 9, "80 to 100": 2, "100 to 120": 2, "120 to 140": 3, "over 140": 4}, "percent_of_heat_by_branch": {"1": 29, "2": 27, "3": 23, "4": 3, "5": 6, "6": 3, "7 to 24": 9}, "modes_that_carry_the_most_heat": [{"branch": 3, "at": "q = (1/11, 0, 0)", "equivalent_wavevectors": 4, "frequency_cm-1": 23, "speed_km_per_s": 4.5, "lifetime_ps": 210, "percent_of_heat": 6.7}, {"branch": 2, "at": "q = (1/11, 0, 0)", "equivalent_wavevectors": 4, "frequency_cm-1": 15, "speed_km_per_s": 2.8, "lifetime_ps": 500, "percent_of_heat": 6.3}, {"branch": 3, "at": "q = (1/11, 0, 1/5)", "equivalent_wavevectors": 8, "frequency_cm-1": 37, "speed_km_per_s": 4.2, "lifetime_ps": 90, "percent_of_heat": 4.9}, {"branch": 1, "at": "q = (1/11, 0, 1/5)", "equivalent_wavevectors": 8, "frequency_cm-1": 16, "speed_km_per_s": 2.0, "lifetime_ps": 360, "percent_of_heat": 4.4}, {"branch": 3, "at": "q = (0, 0, 1/5)", "equivalent_wavevectors": 2, "frequency_cm-1": 25, "speed_km_per_s": 4.0, "lifetime_ps": 270, "percent_of_heat": 4.3}, {"branch": 1, "at": "q = (1/11, 1/11, 0)", "equivalent_wavevectors": 4, "frequency_cm-1": 16, "speed_km_per_s": 2.2, "lifetime_ps": 440, "percent_of_heat": 3.0}, {"branch": 3, "at": "q = (1/11, 1/11, 0)", "equivalent_wavevectors": 4, "frequency_cm-1": 34, "speed_km_per_s": 4.5, "lifetime_ps": 100, "percent_of_heat": 2.9}, {"branch": 1, "at": "q = (1/11, 0, 0)", "equivalent_wavevectors": 4, "frequency_cm-1": 14, "speed_km_per_s": 2.7, "lifetime_ps": 250, "percent_of_heat": 2.8}], "heat_capacity_weighted_anharmonic_linewidth_percent_of_frequency": 0.99, "cubic_forces_at_classical_thermal_displacements_percent_of_harmonic": 18, "four_phonon_percent_of_heat_carrying_phonons_scattering": 14, "tunnelling_percent_of_conductivity": 2}, "ground_state": {"method": "r²SCAN", "program": "dft", "energy_above_hull_meV_per_atom": 0, "magnetic_order": "none"}, "notes_on_the_results": {"notes": ["The conductivity would be 16% higher without four-phonon scattering, and 1% lower in the relaxation-time approximation.", "Our own correction for the longest sound waves, which phono3py's mesh samples poorly, gives 18% of the conductivity.", "A separate calculation of its harmonic spectrum, by frozen waves, found no imaginary mode at its own wavevectors.", "The remaining notes are on the crystal's structure and ground state.", "At its size, the gap in r²SCAN is typically 20 to 40% too narrow, by our tests, and can be under half the real one."]}, "run_times": {"this_property": ["Drawing of randomly displaced supercells: 1 s on 4 vCPUs (AMD EPYC).", "r²SCAN single point, 76 runs: from 9 s (32 atoms, 12 k-points) to 33 s (40 atoms, 9 k-points) on 16 vCPUs, summing to 20 min.", "r²SCAN single point, 68 runs: from 12 s (24 atoms, 9 k-points) to 46 s (40 atoms, 6 k-points) on 4 vCPUs (AMD EPYC), summing to 27 min.", "r²SCAN DFPT permittivity and Born charges with their ground state, 2 runs (8 atoms): 1.8 min (147 k-points, 256-point k-mesh for the field's response in a reduced basis) and 22 min (432 k-points, 1,344-point k-mesh for the field's response in a reduced basis) on 16 vCPUs.", "phono3py and FourPhonon, phonon Boltzmann transport with three-phonon scattering and randomly sampled four-phonon processes, after a fit of force constants to given forces (8 atoms, 1,210 three-phonon q-points): 3.3 min on 16 vCPUs (AMD EPYC).", "Together these used 14 vCPU-hours."]}}